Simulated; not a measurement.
{"formula": "Rb3Mg2USe6", "space_group": "C2/m", "property": "Bader charges", "method": {"name": "r²SCAN+rVV10, with Bader's analysis of the density", "program": "our DFT code", "known_error": "In our tests on over 100 crystals, our DFT code's and VASP's mean charges of an element differed by 0.01 e in the median, and by about 0.3 e at most, in perchlorates, where our DFT code's match a calculation with all the electrons."}, "notes": ["A Bader charge is not an oxidation state: in a salt it's usually smaller, and in an alloy it also counts how the atoms share the space.", "Our own script averages the atoms' charges, and gives any maximum of the density on a bond between two like atoms of a non-metal or metalloid to those atoms.", "The values leave out spin–orbit coupling.", "The remaining notes are on the crystal's structure and ground state.", "A partly filled 5f shell has several states in r²SCAN, and a calculation can end in one that is up to 0.1 eV per atom above the lowest, with another gap and another ranking of the magnetic orders.", "The ground state's moments on uranium are the spins alone, without the orbital moments that spin–orbit coupling brings. The real moments on uranium, and their order, may be quite different, or they may vanish.", "r²SCAN puts the filled 5f levels of uranium too high and the empty ones too low, so the real gap may be much wider than r²SCAN's.", "With spin–orbit coupling a gap in r²SCAN+rVV10 is usually too narrow, so it needn't be nearer the real one than the gap without.", "r²SCAN+rVV10 can choose the wrong magnetic order, or give one to a crystal that really has none."], "caution": "The crystal's structure or ground state is in some doubt; see the notes after the results.", "values": {"mean_charges_e": {"Rb": 0.78, "Mg": 1.69, "U": 2.05, "Se": -1.3}, "mean_basin_volumes_Å3": {"Rb": 27.6, "Mg": 6.4, "U": 19.7, "Se": 37.2}}, "structure": {"cell": {"a": 7.037, "b": 12.195, "c": 8.222, "beta": 106.53}, "sites": [["Rb", "2a", 0, 0, 0], ["Rb", "4g", 0, 0.3306, 0], ["Mg", "4h", 0, 0.1664, 0.5], ["U", "2d", 0, 0.5, 0.5], ["Se", "4i", 0.2328, 0, 0.6913], ["Se", "8j", 0.2291, 0.3344, 0.69]], "relaxed_in": "r²SCAN+rVV10", "starting_structure": "a calculated one from the Alexandria database"}, "ground_state": {"method": "r²SCAN+rVV10", "program": "our DFT code", "energy_above_hull_meV_per_atom": 0, "magnetic_order": "antiferromagnetic"}, "notes_on_the_results": {"notes": ["The remaining notes are on the crystal's structure and ground state.", "The ground state's band edges weren't searched for again with spin–orbit coupling, so its gap with that may be too wide."]}, "run_times": {"this_property": ["Our DFT code, r²SCAN+rVV10 single point with Bader charges (24 atoms, 72 k-points, spin-polarised): 97 s on 16 vCPUs (AMD EPYC)."]}}